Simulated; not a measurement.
{"formula": "C", "space_group": "Fd-3m", "property": "Bader charges", "method": {"name": "r²SCAN, with Bader's analysis of the density", "program": "our DFT code", "known_error": "In our tests on over 100 crystals, our DFT code's and VASP's mean charges of an element differed by 0.01 e in the median, and by about 0.3 e at most, in perchlorates, where our DFT code's match a calculation with all the electrons."}, "notes": ["A Bader charge is not an oxidation state: in a salt it's usually smaller, and in an alloy it also counts how the atoms share the space.", "Our own script averages the atoms' charges, and gives any maximum of the density on a bond between two like atoms of a non-metal or metalloid to those atoms.", "The remaining notes are on the crystal's structure and ground state.", "A real form can lie above another if it is made at high pressure or temperature. DFT can also misrank two forms, as r²SCAN puts rutile above anatase, and hcp Co above bcc.", "The gap in r²SCAN is typically 20 to 30% too narrow, by our tests."], "caution": "The crystal's structure or ground state is in some doubt; see the notes after the results.", "structure": {"origin_choice": 2, "cell": {"a": 3.56}, "sites": [["C", "8a", 0.125, 0.125, 0.125]], "relaxed_in": "r²SCAN", "starting_structure": "a measured one from the Crystallography Open Database"}, "values": {"mean_charges_e": {"C": 0.0}, "mean_basin_volumes_Å3": {"C": 5.6}}, "ground_state": {"method": "r²SCAN", "program": "our DFT code", "energy_above_hull_meV_per_atom": 113, "magnetic_order": "none"}, "notes_on_the_results": {"notes": ["The remaining notes are on the crystal's structure and ground state.", "Another structure of this formula, a measured one (COD 1200018) in space group R-3m, whose strongest bonds, judged by their lengths, form layers, lies 113 meV per atom below the crystal."]}, "run_times": {"this_property": ["Our DFT code, r²SCAN single point with Bader charges (2 atoms, 15×15×15 k-mesh): 2 s on 4 vCPUs (AMD EPYC)."]}}